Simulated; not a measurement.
{"formula": "CaSiB", "space_group": "P-6m2", "property": "Bader charges", "method": {"name": "r²SCAN, with Bader's analysis of the density", "program": "our DFT code", "known_error": "In our tests on over 100 crystals, our DFT code's and VASP's mean charges of an element differed by 0.01 e in the median, and by about 0.3 e at most, in perchlorates, where our DFT code's match a calculation with all the electrons."}, "notes": ["A Bader charge is not an oxidation state: in a salt it's usually smaller, and in an alloy it also counts how the atoms share the space.", "Our own script averages the atoms' charges, and gives any maximum of the density on a bond between two like atoms of a non-metal or metalloid to those atoms.", "Electrons between the atoms, as in an electride, count as an atom's unless the density has a maximum there."], "structure": {"cell": {"a": 3.55, "c": 4.364}, "sites": [["Ca", "1a", 0, 0, 0], ["Si", "1d", "1/3", "2/3", 0.5], ["B", "1f", "2/3", "1/3", 0.5]], "relaxed_in": "r²SCAN", "starting_structure": "a calculated one from the Alexandria database"}, "values": {"mean_charges_e": {"Ca": 1.3, "Si": 0.81, "B": -2.11}, "mean_basin_volumes_Å3": {"Ca": 13.2, "Si": 14.9, "B": 19.5}}, "ground_state": {"method": "r²SCAN", "program": "our DFT code", "energy_above_hull_meV_per_atom": 97, "magnetic_order": "none"}, "run_times": {"this_property": ["Our DFT code, r²SCAN single point with Bader charges (3 atoms, 5,415 k-points): 15 s on 4 vCPUs (Intel Xeon)."]}}